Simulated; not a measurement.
{"formula": "TlCu2Br2Cl", "space_group": "Cmcm", "property": "band gap", "method": {"name": "HSE06, without phonons or spin–orbit coupling, but for the values that name the coupling", "program": "dft", "known_error": "In our tests on ten halides of Tl or Pb, HSE06 without spin–orbit coupling missed the measured gap by 0.3 eV on average, either way."}, "notes": ["HSE06's band edges were sought on its k-mesh, at points where the ground state's bands lie at or near their edges, and where its own levels pointed to a narrower gap. So a place that symmetry doesn't fix is usually taken from those bands, and is only rough.", "The change that spin–orbit coupling makes to the gap is from HSE06 made self-consistent with it.", "In our tests on five halides of Tl or Pb, HSE06's gap with the coupling was 0.4 to 1.0 eV narrower than the measured one.", "Coordinates of k are in the reciprocal axes of the conventional cell.", "The remaining notes are on the crystal's structure and ground state.", "r²SCAN binds monovalent Cu in halides too weakly against divalent Cu and the metal, by 0.3 to 0.5 eV for each Cu atom in our tests against measurement. So it makes the real CuCl, CuBr and CuI unstable, and halides with less Cu too stable."], "structure": {"cell": {"a": 9.613, "b": 12.117, "c": 5.141}, "sites": [["Tl", "4c", 0, 0.2052, 0.25], ["Cu", "8e", 0.3309, 0, 0], ["Br", "8g", 0.207, 0.8646, 0.25], ["Cl", "4c", 0, 0.6061, 0.25]], "relaxed_in": "r²SCAN+rVV10", "starting_structure": "a calculated one from the Alexandria database"}, "values": {"band_gap_eV": 3.25, "gap_type": "indirect", "valence_top_at": "near k = (0, 0, 0.29)", "conduction_bottom_at": "zone-boundary point k = (0, 1, 0)", "least_direct_gap_eV": 3.44, "least_direct_gap_at": "near k = (0, 0, 0.29)", "band_gap_with_spin_orbit_eV": 3.04, "least_direct_gap_with_spin_orbit_eV": 3.25}, "ground_state": {"method": "r²SCAN+rVV10", "program": "dft", "energy_above_hull_meV_per_atom": 36, "band_gap_eV": 2.05, "band_gap_with_spin_orbit_eV": 1.85, "magnetic_order": "none"}, "run_times": {"this_property": ["HSE06 single point with band energies, 2 runs (12 atoms): 7 s (16 k-points, bands at 1 k-point) and 57 s (45 k-points, bands at 8 k-points) on 16 vCPUs.", "HSE06+SOC single point with band energies (12 atoms, 16 k-points, bands at 1 k-point): 91 s on 16 vCPUs (Intel Xeon).", "Together these used 41 vCPU-minutes."]}}